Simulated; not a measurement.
{"formula": "CaEu(OH)2Br2", "space_group": "P3m1", "property": "magnetic ordering temperature, exchange couplings and magnons", "method": {"name": "r²SCAN+U (U = 5.4 eV on Eu) linear response, with a classical Monte Carlo", "program": "The DFT code and UppASD 6.0.2", "known_error": "It gave 0.5 to 2.9 times the measured one, and came within a quarter for none."}, "notes": ["These values belong to the calculated collinear order, which may well not be the real one, and another order would have others.", "The spins are turned slightly, with all the electrons free to relax, and the energy is mapped on E = −Σ J e·e over pairs of unit vectors, so a positive J favours parallel spins.", "The Curie–Weiss temperature is much rougher than an ordering temperature, and can have the wrong sign where couplings compete.", "A coupling's neighbours are the number of such pairs that an atom of its first site has, on average.", "With the same couplings, quantum spins S would have mean-field and Curie–Weiss temperatures (S + 1)/S times as large as these classical ones.", "The model leaves out the spins' dipolar energy, which matters where they order at a few kelvin.", "With a U the couplings and magnons may still be too strong. Classical spins order too low, which can hide that in the temperature.", "The remaining notes are on the crystal's structure and ground state.", "r²SCAN can make the volume of a compound of divalent Eu 5% too small.", "r²SCAN puts europium's filled 4f states too high, so the real gap may be much wider than r²SCAN's.", "r²SCAN can choose the wrong magnetic order, or give one to a crystal that really has none."], "caution": "Some of these results are doubtful; see the notes after them.", "structure": {"cell": {"a": 4.036, "c": 10.443}, "sites": [["Ca", "1a", 0, 0, 0], ["Eu", "1b", "1/3", "2/3", 0.5005], ["O", "1c", "2/3", "1/3", 0.0541], ["O", "1c", "2/3", "1/3", 0.5673], ["H", "1c", "2/3", "1/3", 0.1468], ["H", "1c", "2/3", "1/3", 0.66], ["Br", "1a", 0, 0, 0.3006], ["Br", "1b", "1/3", "2/3", 0.8127]], "relaxed_in": "r²SCAN", "starting_structure": "a calculated one from the Open Quantum Materials Database"}, "values": {"curie_temperature_K": 4.7, "mean_field_temperature_K": 9.6, "curie_weiss_temperature_K": 9.6, "model_keeps_the_order": true, "magnon_bandwidth_meV": 1.1, "mean_spins_with_what_they_induce_μB": {"Eu": 7.0}, "chief_couplings": [{"pair": "Eu–Eu", "distance_Å": 4.04, "neighbours": 6, "J_meV": 0.41}]}, "ground_state": {"method": "r²SCAN", "program": "dft", "energy_above_hull_meV_per_atom": 3, "magnetic_order": "ferromagnetic", "kind_of_order_is_decided_in_this_method": false}, "notes_on_the_results": {"notes": ["Europium's couplings are weak, so they can be sensitive to the PAW data, to the U, and to the orbitals on which that acts, which here are orthogonalised pseudo-atomic ones.", "In this calculation it is an insulator.", "All of one atom's couplings add up to: Eu +2.48 meV. The model fades them out between 7 and 14 Å, and each sum is of the faded ones, though the chief couplings are given whole.", "In the model this order is stable against every small turn, so no spiral, canting or other order lies lower.", "In one direction its order has next to no stiffness, since its layers or chains are hardly coupled or since couplings cancel, and a lone layer or chain of such spins never quite orders. So the Monte Carlo's figure is only an estimate: the temperature at which the order spreads across the finite sample that was simulated, or across one of its layers. Whether and where the real crystal orders would depend on its anisotropy and on quantum fluctuations, which are left out.", "The magnons are from linear spin-wave theory without anisotropy, and the long waves' energy doesn't go as the square of their wavevector, so no stiffness is given for them.", "The response is on a k-mesh of 144 points, with a smearing of 0.05 eV.", "The remaining notes are on the crystal's structure and ground state.", "The magnetic order is undecided, since the lowest states are too close to rank with confidence.", "The gap depends on the order: in r²SCAN and on the same k-points, another state, with opposed spins and no net moment, has a gap that is 0.06 eV wider."]}, "run_times": {"this_property": ["r²SCAN+U single point (8 atoms, 144 k-points, spin-polarised, light settings): 13 s on 4 vCPUs (Intel Xeon).", "r²SCAN+U single point with exchange couplings (8 atoms, 144 k-points, spin-polarised): 4.5 min on 4 vCPUs (Intel Xeon).", "UppASD, classical Heisenberg Monte Carlo temperature scan with the model's ground state and spin waves (1 spin and 40 couplings per cell, supercells of some thousands of spins): 82 s on 2 vCPUs (Intel Xeon).", "Together these used 22 vCPU-minutes."]}}